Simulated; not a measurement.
{"step": "CH3OH* → CH3O* + H*", "covered_by": "F*, 14 in the cell, or 13.6 a nm²", "face": "Ir(111)", "about": "Part of a network of reactions for the thermal atomic layer deposition of Ir on itself. The slab was cut from the crystal at rev-vdW-DF2's lattice (a = 3.859 Å), and is 11.1 Å thick, with its lowest 67% of atoms held. In rev-vdW-DF2's tests of this slab with Cl, CO and an adatom, a finer k-mesh than the energies' moved an energy of adsorption by up to 0.02 eV (1.0%), a wider cell (where the site was the same) by 0.05 eV (2.3%), and more held layers by 0.06 eV (2.9%), where the percentages are of those energies' mean size.", "method": "Plane-wave PAW DFT in our DFT code. rev-vdW-DF2 made the structures and vibrations, from starts that learned potentials proposed, and r²SCAN+rVV10, optB88-vdW and RPBE are single points on those structures. optB88-vdW is close kin to rev-vdW-DF2, so their agreement shows little. RPBE has no dispersion, so it binds large fragments too weakly, to the slab and to each other. A star marks what is adsorbed. Energies are electronic, with no zero-point energy unless they say so. PET-MAD ran with D3 dispersion. The slab is Ir96, with its lowest 64 atoms held, in a cell of 1.03 nm² by 27.5 Å, with a dipole correction. Its k-mesh is 2×2 shifted for structures and 3×3 shifted for energies, which are extrapolated from a Gaussian smearing of 0.2 eV. Each energy had a search for lower electronic states. rev-vdW-DF2's also tested for a magnet, and the other methods have spin only where it found one. In a bond or a structure the slab's atoms are marked (s) and the layer's (l), and z is from the slab's highest atom under the layer alone. Atoms count as bonded within 1.22 times the sum of their covalent radii plus 0.1 Å, and hollows of different stacking aren't told apart. Wavenumbers are with the slab held still, so by the reduced mass the stretch of a bond to one of its atoms is too low, by up to about half where that atom is much the lighter. The layer is held still too, so the stretch of a heavy atom's bond to one of its light atoms can be several times too low. The layer's copies are spectators, and whatever the equation names is added to them. Every structure has that same count, which stay whole on the slab but are arranged anew, and its energy is taken against the layer alone, as its own search arranged it, which needn't be the lowest way. What is added can squeeze the spectators into the rest of a small cell, which can cost more than on a wide face at this coverage. Only a metal atom that is added, bare or in a complex, may bond to spectators, and not if one of its ligands is their like. Any other bond to one counts as another species, and so as another step. Whether such a layer would form, or last at a process's temperature, isn't tested here. Each reactant and product is at its lowest found, in a cell of its own with the whole layer.", "the_layer_alone_in_rev-vdW-DF2": {"copies_by_their_bonds": {"F to 1 Ir": 14}}, "search": "The learned potential PET-MAD began 18 scans and 40 guesses with the bonds half made, tried tops in 64 further arrangements of the spectators, and refined the lowest. DFT tried 1 of its lowest paths, and a lower one may exist. Moves between sites, of the spectators too, are taken to be faster than the step.", "known_errors": ["Against 15 barriers of small molecules on Ru, Rh, Ir and NiAl, derived from measurements (three are those of functionals that match molecular beams, one of them RPBE), the mean absolute error was 0.41 eV (46% of the mean size) in rev-vdW-DF2, 0.50 (55%) in r²SCAN+rVV10, 0.35 (39%) in optB88-vdW and 0.16 (18%) in RPBE. On average rev-vdW-DF2 put the 7 from the gas 0.56 eV (77%) too low, the 5 splittings on the surface 0.29 eV (31%) too low and the 3 recombinations 0.28 eV (22%) too high. In rev-vdW-DF2, 29 differences between them of over 0.2 eV (0.87 on average) were 58% off, and 86% had the right sign. So rev-vdW-DF2 missed our pass mark (0.2 eV and 25%, with differences under 50% off and 85% right in sign). RPBE met it. Trends between faces are barely tested. No measured case had a halogen, a precursor or a large ligand, or was on Mo or a silicide.", "That check is of clean faces. Among spectators only two values were checked, water's binding among O on Ru and CO's barrier to burning among O on Rh (with 0.44 of a layer, against the measured 0.5), and the mean absolute error was 0.18 eV (20% of the mean size) in rev-vdW-DF2, 0.33 (37%) in r²SCAN+rVV10, 0.18 (21%) in optB88-vdW and 0.27 (30%) in RPBE. These are too few for a pass.", "A lower arrangement may exist. A fragment that is no step's reactant has seldom had such a start.", "Of 161 random states and tops on covered faces, a search twice as long from another seed found one lower by over 0.1 eV for 29 (18%), by 1.12 eV at most, and only a higher one for 25. It found one for 1 of the 2 that had none.", "In 14 random cases with no spin in the narrower cells, VASP's r²SCAN+rVV10 gave the saddles' heights over their two ends within 0.008 eV of this program's on average (1.0% of their mean size), and 0.04 eV at worst."], "outcome": "The top is a saddle that was converged on DFT's forces, with a negative curvature along its mode. DFT relaxations from its two sides gave the structures before and after it. Those could stop at 0.05 eV/Å, so either may be a shelf and no true minimum.", "top_above_the_reactants_eV": {"covered": {"rev-vdW-DF2": 1.71, "r²SCAN+rVV10": 1.91, "optB88-vdW": 1.76, "RPBE": 1.77, "range": "0.20 eV, 11% of their mean size (0.20 eV without RPBE)"}, "clean": {"rev-vdW-DF2": 0.7, "r²SCAN+rVV10": 0.77, "optB88-vdW": 0.73, "RPBE": 0.81}}, "top_above_the_free_molecule_eV": {"covered": {"rev-vdW-DF2": -0.26, "r²SCAN+rVV10": -0.41, "optB88-vdW": -0.29, "RPBE": 0.86, "range": "1.27 eV, 279% of their mean size (0.15 eV without RPBE)", "signs": "differ, but only by RPBE's"}, "clean": {"rev-vdW-DF2": 0.0, "r²SCAN+rVV10": -0.13, "optB88-vdW": 0.01, "RPBE": 0.77}}, "top_above_the_products_eV": {"covered": {"rev-vdW-DF2": 0.58, "r²SCAN+rVV10": 0.65, "optB88-vdW": 0.59, "RPBE": 0.51, "range": "0.14 eV, 24% of their mean size (0.07 eV without RPBE)"}, "clean": {"rev-vdW-DF2": 0.55, "r²SCAN+rVV10": 0.67, "optB88-vdW": 0.56, "RPBE": 0.44}}, "reaction_energy_eV": {"covered": {"rev-vdW-DF2": 1.13, "r²SCAN+rVV10": 1.26, "optB88-vdW": 1.17, "RPBE": 1.25, "range": "0.13 eV, 11% of their mean size (0.13 eV without RPBE)", "signs": "agree"}, "clean": {"rev-vdW-DF2": 0.16, "r²SCAN+rVV10": 0.09, "optB88-vdW": 0.17, "RPBE": 0.36}}, "rise_of_the_top_from_the_clean_face_eV": {"rev-vdW-DF2": -0.26, "r²SCAN+rVV10": -0.28, "optB88-vdW": -0.29, "RPBE": 0.1, "range": "0.39 eV, 168% of their mean size (0.03 eV without RPBE)", "signs": "differ, but only by RPBE's"}, "rates": {"about": "By transition-state theory, at kT/h over the highest in free energy of the top and the two sides, with no tunnelling, diffusion or count of equivalent paths. Where two fragments meet, a constant is per site, and is to be multiplied by both coverages. The adsorbate's atoms vibrate harmonically on a rigid slab, with imaginary modes and those under 50 cm⁻¹ raised to that, which understates the entropy of what is loosely bound. They leave out the layer's own vibrations and the entropy of its arrangements.", "°C": [200, 300, 400], "forward": {"rev-vdW-DF2_zero_point_change_to_the_top_eV": -0.21, "rev-vdW-DF2_prefactor_over_the_top_at_300_°C_per_s": "3.2e+13", "log10_rate_constant_per_s": {"rev-vdW-DF2": [-2.6, 0.3, 2.3], "r²SCAN+rVV10": [-4.7, -1.5, 0.8], "optB88-vdW": [-3.1, -0.1, 2.0], "RPBE": [-3.2, -0.2, 1.9], "range": [2.1, 1.8, 1.5], "range_without_RPBE": [2.1, 1.8, 1.5]}}, "backward": {"rev-vdW-DF2_zero_point_change_to_the_top_eV": -0.07, "rev-vdW-DF2_prefactor_over_the_top_at_300_°C_per_s": "3.0e+13", "log10_rate_constant_per_s": {"rev-vdW-DF2": [8.0, 9.0, 9.7], "r²SCAN+rVV10": [7.2, 8.4, 9.2], "optB88-vdW": [7.9, 8.9, 9.7], "RPBE": [8.7, 9.6, 10.2], "range": [1.5, 1.2, 1.0], "range_without_RPBE": [0.8, 0.6, 0.5]}}, "from_the_gas": {"about": "Of an ideal gas that is trapped at every collision, and then either leaves or takes this step, on 15 sites a nm². It assumes a free way to where the path begins, which may be a ready hole in the layer, so the real chance may be orders of magnitude lower.", "collisions_per_site_and_s_at_10_Pa": [14000.0, 13000.0, 12000.0], "log10_chance_per_collision_if_the_way_in_is_free": {"rev-vdW-DF2": [-0.2, -0.5, -0.8], "r²SCAN+rVV10": [0.0, 0.0, -0.1], "optB88-vdW": [-0.1, -0.3, -0.6], "RPBE": [-11.7, -10.2, -9.1], "range": [11.7, 10.2, 9.0], "range_without_RPBE": [0.2, 0.5, 0.7]}}}, "in_rev-vdW-DF2": {"apart": {"CH3OH*": "O to 1 Ir", "CH3O*": "O to 1 Ir", "H*": "H to 1 Ir"}, "along_the_path": {"before": {"eV_against_the_top_on_the_structures_mesh": -1.61, "parting_O5–H6_Å": 1.02, "bonded": "O to 1 Ir"}, "top": {"eV_against_the_top_on_the_structures_mesh": 0.0, "parting_O5–H6_Å": 1.45, "bonded": "O to 1 Ir; H to 1 Ir"}, "after": {"eV_against_the_top_on_the_structures_mesh": -0.41, "parting_O5–H6_Å": 2.54, "bonded": "O to 1 Ir; H to 1 Ir"}}, "at_the_top": {"bonds_to_the_slab_Å": {"O5–Ir(s)": [1.97], "H6–Ir(s)": [1.74]}, "own_bonds_Å": {"C1–H2": 1.1, "C1–H3": 1.1, "C1–H4": 1.1, "C1–O5": 1.43}, "bader_charge_e": 0.13, "bader_charges_e": {"C1": 0.42, "H2": 0.09, "H3": 0.08, "H4": 0.12, "O5": -0.84, "H6": 0.26}, "work_function_eV": {"the_layer_alone": 8.56, "with_it": 7.72}, "wavenumbers_cm-1": "1193i 43 99 199 210 295 430 657 919 1065 1102 1237 1375 1383 1387 2941 3025 3055", "to_the_nearest_spectators_Å": ["H4–F(l) 2.09", "O5–F(l) 2.54", "O5–F(l) 2.59"], "structure_Å": "C1 0.00 0.00 3.24; H2 -0.16 0.98 3.72; H3 -0.52 -0.80 3.78; H4 1.07 -0.22 3.16; O5 -0.58 0.07 1.93; H6 -1.97 0.06 1.51; Ir(s) -0.05 0.04 0.03; Ir(s) -2.75 0.05 -0.04; F(l) 2.71 0.05 1.89; F(l) -1.43 2.47 1.89; F(l) -1.43 -2.37 1.89"}}, "doubts": ["The barrier to getting through the layer from the gas has no estimate here, and may be what limits this step."], "run_times": ["a search for a fragment's layers with the learned potential PET-MAD (118 atoms): 2,085 s on 16 vCPUs (AMD EPYC).", "anneals by molecular dynamics, and relaxations with a learned potential, and not DFT (110 atoms): 94 s on one shared H100.", "relaxations with a learned potential, and not DFT (110 atoms): 1 s on one shared H100.", "rev-vdW-DF2 relaxation of a slab in our DFT code, 4 runs (110 atoms): 66 to 93 s each on 16 vCPUs (AMD EPYC).", "rev-vdW-DF2 single point on a slab in our DFT code, with a search for lower electronic states, 3 runs (110 to 116 atoms): 64 to 1,035 s each on 16 vCPUs (AMD EPYC, Intel Xeon).", "a search for a fragment's poses with the learned potential PET-MAD (102 atoms): 256 s on 16 vCPUs (AMD EPYC).", "a search for a step's saddles with the learned potential PET-MAD, 2 runs (102 to 116 atoms): 408 to 3,367 s each on 16 vCPUs (AMD EPYC, Intel Xeon).", "a search for a fragment's poses among spectators with the learned potential PET-MAD (116 atoms): 465 s on 16 vCPUs (AMD EPYC).", "rev-vdW-DF2 search for a saddle and its ends in our DFT code, with the learned potential PET-MAD choosing the steps (116 atoms): 1,241 s on 16 vCPUs (AMD EPYC).", "r²SCAN+rVV10 single point on a slab in our DFT code, with a search for lower electronic states, 2 runs (110 to 116 atoms): 309 to 1,014 s each on 16 vCPUs (AMD EPYC, Intel Xeon).", "optB88-vdW single point on a slab in our DFT code, with a search for lower electronic states, 2 runs (110 to 116 atoms): 61 to 169 s each on 16 vCPUs (AMD EPYC, Intel Xeon).", "RPBE single point on a slab in our DFT code, with a search for lower electronic states, 2 runs (110 to 116 atoms): 54 to 66 s each on 16 vCPUs (AMD EPYC).", "rev-vdW-DF2 force constants of an adsorbate by finite differences in our DFT code (116 atoms): 3,064 s on 16 vCPUs (Intel Xeon)."]}